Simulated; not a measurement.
{"material": "amorphous La₂Si₂O₇ on 4H-SiC", "family": "amorphous insulators on GaN and silicon carbide", "design": {"channel": "4H-SiC", "host": "La", "guest": "Si", "share": 0.5, "nitrogen": 0}, "what": "one cell of amorphous La₂Si₂O₇", "formula": "La18O63Si18", "method": "Quenched from the melt with the learned potential PET-MAD, which also gave the vibrations, and relaxed with its cell in r²SCAN (our DFT code). The gap with vibrations is from one snapshot, so its difference from the gap at rest is noisy. A gap is at Γ. It passes over one filled level for every 20 anions, and up to as many empty ones that are spread over fewer than ten atoms. The optical permittivity is from r²SCAN in VASP.", "check_against_measurements": {"summary": "Barriers for holes were compared with 18 photoemission values from three groups, mostly of simple oxides on GaN. A change of insulator within one group's values was 0.63 eV off, against 1.03 eV for predicting no change, but among the metal oxides alone it was hardly better than predicting no change. Barriers for electrons failed the same check (1.6 eV off, no better than no change), and oxynitrides, the interface's own dipole and the other properties are unchecked.", "properties": {"barrier for holes": {"bar": "missed, with an error in a change of 0.63 eV, where 0.5 was allowed and predicting no change gives 1.03", "least_change_taken_as_resolved": "0.65 eV"}}, "failed": {"barrier for electrons": "an error in a change of 1.63 eV, against a bar of 0.50 and 1.60 for predicting no change"}}, "known_limit": "Against 12 measured cases on GaN and SiC, ten of this method's conduction edges were within about 0.8 eV, as often high as low. MgO's was about 3 eV too low, and that of an oxide of Al and Ti 1.5 eV too high. So a change in the barrier for electrons between insulators was no better than predicting none.", "caveats": ["By our own rule, a cell is partly crystallised if its cations' strongest Bragg peak is over half a perfect crystal's. Glassy ones have 0.15 to 0.4 of it, and some lie between.", "The hybrid's gaps of these glasses can miss those of real films by about 2 eV either way. Silica's is 9.9 eV against a measured 8.9 (Afanas'ev and Stesmans, 2000), and MgO's barriers on GaN are 2.3 eV for holes and 0.1 for electrons, against a measured 1.2 and 2.8 (Supardan and colleagues, 2019)."], "quench_ps": 13.8, "partly_crystallised": false, "density_g_cm3": 4.55, "optical_permittivity_zz": 3.179, "gap_ev": {"r2scan": 4.512, "hse06": 5.646, "dielectric_dependent_pbe0": 6.978, "dielectric_dependent_pbe0_with_vibrations": 6.435}, "cations": {"La": {"anions_around": 7.167, "median_bond_angstrom": 2.53}, "Si": {"anions_around": 4.0, "median_bond_angstrom": 1.628}}, "largest_force_left_ev_angstrom": 0.042, "structure_from_learned_potential": {"lattice_angstrom": [[11.354, 0.0, 0.0], [0.0, 11.354, 0.0], [0.0, 0.0, 11.354]], "sites_fractional": [["La", 0.0711, 0.3019, 0.4969], ["La", 0.2618, 0.7314, 0.3368], ["La", 0.7741, 0.0438, 0.1319], ["Si", 0.2145, 0.453, 0.6821], ["Si", 0.2787, 0.3512, 0.0444], ["O", 0.7048, 0.9385, 0.6596], ["O", 0.3941, 0.8937, 0.3452], ["La", 0.5882, 0.5313, 0.3333], ["O", 0.5206, 0.4125, 0.5093], ["O", 0.9699, 0.1498, 0.38], ["O", 0.3563, 0.0733, 0.1936], ["O", 0.1653, 0.4294, 0.9954], ["O", 0.8691, 0.1181, 0.9616], ["La", 0.1433, 0.0889, 0.217], ["O", 0.2544, 0.3432, 0.6063], ["O", 0.2398, 0.1521, 0.7631], ["O", 0.6358, 0.3842, 0.1569], ["O", 0.1051, 0.8464, 0.005], ["Si", 0.049, 0.8367, 0.1374], ["O", 0.1237, 0.6406, 0.8765], ["Si", 0.7502, 0.8042, 0.3104], ["O", 0.2327, 0.294, 0.1651], ["La", 0.022, 0.5265, 0.2151], ["O", 0.766, 0.8878, 0.8826], ["Si", 0.1982, 0.04, 0.6804], ["O", 0.3111, 0.7709, 0.7486], ["Si", 0.3647, 0.5798, 0.1044], ["Si", 0.3425, 0.8393, 0.6248], ["O", 0.7836, 0.3163, 0.835], ["O", 0.4756, 0.7995, 0.5993], ["O", 0.918, 0.8692, 0.7137], ["O", 0.991, 0.7111, 0.1532], ["O", 0.1087, 0.085, 0.5815], ["O", 0.5257, 0.1338, 0.4458], ["O", 0.5699, 0.9989, 0.2387], ["Si", 0.1703, 0.5105, 0.8742], ["Si", 0.9609, 0.7189, 0.4373], ["O", 0.7729, 0.9247, 0.3886], ["O", 0.3616, 0.0284, 0.9148], ["O", 0.6121, 0.1443, 0.0151], ["Si", 0.8231, 0.3416, 0.7009], ["O", 0.8577, 0.4383, 0.0717], ["O", 0.4586, 0.6177, 0.2055], ["O", 0.1443, 0.9391, 0.7647], ["La", 0.4906, 0.6572, 0.7778], ["La", 0.298, 0.8328, 0.9534], ["Si", 0.2679, 0.1336, 0.9044], ["O", 0.1451, 0.1221, 0.9775], ["La", 0.5424, 0.2086, 0.2485], ["O", 0.0023, 0.8456, 0.4826], ["O", 0.9132, 0.6537, 0.5615], ["La", 0.0968, 0.7363, 0.6818], ["O", 0.1043, 0.4203, 0.7794], ["O", 0.9257, 0.2593, 0.6506], ["O", 0.2422, 0.7953, 0.5358], ["O", 0.398, 0.6464, 0.9823], ["O", 0.7479, 0.7069, 0.7197], ["Si", 0.7787, 0.8505, 0.7453], ["Si", 0.8982, 0.2426, 0.2902], ["Si", 0.8024, 0.6029, 0.6349], ["O", 0.4074, 0.3605, 0.3079], ["O", 0.2982, 0.4988, 0.7974], ["O", 0.2359, 0.6078, 0.1554], ["O", 0.6523, 0.5331, 0.9796], ["O", 0.2273, 0.2152, 0.3758], ["La", 0.571, 0.9354, 0.4627], ["Si", 0.6171, 0.4383, 0.607], ["La", 0.9801, 0.9681, 0.9018], ["O", 0.524, 0.1956, 0.7634], ["O", 0.8531, 0.4867, 0.6995], ["O", 0.3296, 0.9866, 0.6328], ["O", 0.9695, 0.958, 0.137], ["O", 0.97, 0.2239, 0.1657], ["O", 0.33, 0.2589, 0.9493], ["O", 0.7218, 0.5899, 0.1906], ["O", 0.7499, 0.8379, 0.172], ["O", 0.1708, 0.5601, 0.6049], ["O", 0.427, 0.8564, 0.1178], ["La", 0.9535, 0.2901, 0.9616], ["La", 0.9065, 0.0131, 0.5326], ["La", 0.4281, 0.2262, 0.5875], ["Si", 0.7232, 0.4831, 0.0957], ["O", 0.1764, 0.4342, 0.342], ["O", 0.6899, 0.5573, 0.5553], ["O", 0.7635, 0.1968, 0.2763], ["O", 0.9235, 0.3722, 0.3452], ["O", 0.3864, 0.4397, 0.0667], ["O", 0.7103, 0.33, 0.6112], ["La", 0.6019, 0.7352, 0.0711], ["La", 0.5736, 0.0196, 0.8551], ["O", 0.1562, 0.8701, 0.2297], ["La", 0.5821, 0.3268, 0.9128], ["O", 0.8498, 0.709, 0.3509], ["Si", 0.2692, 0.3339, 0.3066], ["Si", 0.4327, 0.9556, 0.2204], ["O", 0.5659, 0.4649, 0.7358], ["O", 0.6237, 0.7489, 0.3501], ["O", 0.5298, 0.8157, 0.8854], ["O", 0.0683, 0.6469, 0.3826]]}, "structure_after_r2scan": {"lattice_angstrom": [[11.339, -0.124, 0.318], [-0.124, 11.433, 0.123], [0.318, 0.123, 11.312]], "sites_fractional": [["La", 0.0719, 0.3094, 0.4965], ["La", 0.2635, 0.7231, 0.333], ["La", 0.7866, 0.0402, 0.1582], ["Si", 0.1994, 0.4439, 0.6897], ["Si", 0.2774, 0.354, 0.0375], ["O", 0.7113, 0.9407, 0.666], ["O", 0.4022, 0.8778, 0.3315], ["La", 0.5877, 0.5341, 0.3286], ["O", 0.53, 0.4055, 0.5072], ["O", 0.9674, 0.1517, 0.3863], ["O", 0.3629, 0.0677, 0.1969], ["O", 0.1608, 0.4322, 0.0088], ["O", 0.8604, 0.1019, 0.9671], ["La", 0.151, 0.088, 0.2214], ["O", 0.2558, 0.3444, 0.6118], ["O", 0.2427, 0.1456, 0.7546], ["O", 0.6438, 0.3903, 0.1618], ["O", 0.1128, 0.8461, 0.9978], ["Si", 0.0628, 0.837, 0.1364], ["O", 0.0886, 0.625, 0.8805], ["Si", 0.7499, 0.7983, 0.3112], ["O", 0.2433, 0.2889, 0.1616], ["La", 0.0257, 0.5278, 0.2079], ["O", 0.7558, 0.868, 0.8939], ["Si", 0.1904, 0.0392, 0.673], ["O", 0.2984, 0.7737, 0.7517], ["Si", 0.3771, 0.583, 0.0936], ["Si", 0.3296, 0.8366, 0.6215], ["O", 0.7832, 0.3153, 0.8445], ["O", 0.4629, 0.798, 0.5879], ["O", 0.913, 0.858, 0.7204], ["O", 0.9995, 0.7136, 0.1577], ["O", 0.1038, 0.0917, 0.5797], ["O", 0.5178, 0.1313, 0.4567], ["O", 0.5782, 0.0068, 0.2469], ["Si", 0.1521, 0.5053, 0.8815], ["Si", 0.9607, 0.7215, 0.4333], ["O", 0.773, 0.9226, 0.3817], ["O", 0.3515, 0.0339, 0.9201], ["O", 0.6007, 0.1654, 0.0328], ["Si", 0.8224, 0.3504, 0.7089], ["O", 0.8716, 0.4383, 0.0736], ["O", 0.4637, 0.6169, 0.1969], ["O", 0.1284, 0.9387, 0.7569], ["La", 0.4878, 0.6667, 0.7584], ["La", 0.3137, 0.8328, 0.9612], ["Si", 0.2601, 0.1364, 0.8984], ["O", 0.1332, 0.1264, 0.9716], ["La", 0.546, 0.2139, 0.2526], ["O", 0.0032, 0.8501, 0.468], ["O", 0.9081, 0.663, 0.5636], ["La", 0.0863, 0.724, 0.6899], ["O", 0.0976, 0.3987, 0.8007], ["O", 0.9292, 0.2765, 0.6549], ["O", 0.2347, 0.781, 0.5371], ["O", 0.4253, 0.6493, 0.9718], ["O", 0.7321, 0.706, 0.7224], ["Si", 0.7708, 0.8458, 0.7517], ["Si", 0.8999, 0.2429, 0.2965], ["Si", 0.7955, 0.6064, 0.6384], ["O", 0.412, 0.3673, 0.3011], ["O", 0.2785, 0.5088, 0.7947], ["O", 0.247, 0.6245, 0.1347], ["O", 0.6737, 0.5308, 0.9754], ["O", 0.2251, 0.2219, 0.3731], ["La", 0.5673, 0.938, 0.4592], ["Si", 0.6164, 0.4379, 0.6083], ["La", 0.9748, 0.9545, 0.9072], ["O", 0.5272, 0.1918, 0.7766], ["O", 0.8455, 0.4959, 0.7086], ["O", 0.3178, 0.9819, 0.6184], ["O", 0.9825, 0.9547, 0.1476], ["O", 0.9679, 0.2153, 0.168], ["O", 0.3189, 0.2663, 0.9345], ["O", 0.7322, 0.5958, 0.1822], ["O", 0.7497, 0.8353, 0.1715], ["O", 0.1341, 0.5368, 0.6124], ["O", 0.4675, 0.877, 0.0962], ["La", 0.9513, 0.2777, 0.9629], ["La", 0.9065, 0.0058, 0.5348], ["La", 0.4306, 0.225, 0.6051], ["Si", 0.7373, 0.4854, 0.0943], ["O", 0.1857, 0.4431, 0.3275], ["O", 0.6895, 0.5592, 0.5577], ["O", 0.7631, 0.1996, 0.2904], ["O", 0.93, 0.3725, 0.3431], ["O", 0.3873, 0.4429, 0.0534], ["O", 0.7113, 0.3353, 0.6228], ["La", 0.6279, 0.7341, 0.0416], ["La", 0.5749, 0.0306, 0.8821], ["O", 0.1768, 0.868, 0.2151], ["La", 0.5799, 0.3371, 0.9205], ["O", 0.8506, 0.7088, 0.3512], ["Si", 0.2739, 0.3383, 0.2995], ["Si", 0.4468, 0.9559, 0.2138], ["O", 0.5511, 0.4647, 0.7345], ["O", 0.6242, 0.742, 0.3607], ["O", 0.5238, 0.827, 0.8589], ["O", 0.0671, 0.6452, 0.3819]]}, "run_times": ["r²SCAN and HSE06 on the channel's crystal in our DFT code (8 atoms): 8 s on 16 vCPUs (Intel Xeon).", "melt, quench and vibrations of the glass with PET-MAD, 6 runs (99 atoms): 2,179 to 2,580 s each on 4 vCPUs (AMD EPYC).", "r²SCAN relaxation of the glass in our DFT code, 6 runs (99 atoms): 121 to 336 s each on 16 vCPUs (AMD EPYC, Intel Xeon).", "levels of the glass in our DFT code, once with HSE06 and twice with dielectric-dependent PBE0, 6 runs (99 atoms): 197 to 767 s each on 16 vCPUs (AMD EPYC, Intel Xeon).", "melt and quench of the insulator on the channel with PET-MAD, 10 runs (279 atoms): 674 to 1,968 s each on 16 vCPUs (AMD EPYC, Intel Xeon).", "r²SCAN relaxation of the stack in our DFT code, 10 runs (375 atoms): 196 to 589 s each on 16 vCPUs (AMD EPYC, Intel Xeon)."]}